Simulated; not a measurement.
{"material": "amorphous Zn₅₂In₂₅Sn₂₃ oxide", "family": "amorphous oxide semiconductors", "design": {"base": "Zn", "second": "In", "second_percent": 25, "third": "Sn", "third_percent": 23, "fourth": null, "fourth_percent": 0}, "nominal_atomic_percent": {"In": 10.62, "O": 57.54, "Sn": 9.77, "Zn": 22.08}, "method": "One cell of this glass, which learned potentials quenched from the melt and DFT then relaxed. One cell's values scatter about the glass's. Springs kept the hot anions from pairing. So fast a quench leaves more disorder than a real glass has, and the composition may really crystallise or unmix. VASP then calculated the cells in r²SCAN+rVV10 at one k-point, without spin. A cell counts as relaxed if no force is over 0.15 eV/Å. A learned potential proposes how the ions follow a strain or a field, and directions in which it slides are pinned. That can leave one cell's modulus a fifth too high. The moduli are Voigt's averages, an upper bound. Neighbours are counted within 1.32 times the cation's usual distance to its three nearest anions, and their means are over the cations. The mean bond length averages each kind of bond's median. The formation energy is from the elements' crystals and molecules, whose runs had their own cutoff and k-meshes, with no correction. The electrons' responses are plain r²SCAN's. The spectrum is of independent electrons on a finer mesh, with the empty bands raised by HSE06's shift. Tauc's line is fitted where α is 30,000 to 200,000 per cm, and no gap is given where it ends well below the cells' lowest transitions. The index is at 633 nm, from ε∞ in a finite field, with that spectrum's dispersion.", "check_against_measurements": {"summary": "Against measurements on dense films and bulk glasses of oxides and oxynitrides, this method's mean error, and its root-mean-square error in a change, were: density 1% low and 5% (45 cases); Young's modulus 18% low and 21% (29 cases); index 1% high and 3% (34 cases); dielectric constant κ 3% low and 37% (76 cases); Tauc gap 13% low and 23% (31 cases, and 1 with no value). Over amorphous materials of all sorts, they were 1% high and 2% for 50 bond lengths, and 1% high and 13% for 53 coordination numbers. No formation energy or thermal conductivity was compared.", "properties": {"density": {"bar": "met", "least_change_taken_as_resolved": "12%"}, "Young's modulus": {"bar": "missed, with an error in a change of 21% (23% among films), against a bar of 11% and 64% for predicting no change", "least_change_taken_as_resolved": "26%"}, "refractive index": {"bar": "missed, with an error in a change of 4.1% among films, against a bar of 3.5% and 19% for predicting no change", "least_change_taken_as_resolved": "7%"}, "dielectric constant κ": {"bar": "missed, with an error in a change of 37% (45% among films), against a bar of 15% and 90% for predicting no change", "least_change_taken_as_resolved": "57%"}, "mean bond length": {"bar": "missed, with an error in a change of 2.7% among films, against a bar of 2% and 22% for predicting no change", "least_change_taken_as_resolved": "4%"}, "mean coordination number": {"bar": "missed, with an error in a change of 13% (15% among films), against a bar of 10% and 69% for predicting no change", "least_change_taken_as_resolved": "17%"}}}, "atoms_in_the_cell": {"In": 12, "O": 58, "Sn": 9, "Zn": 22}, "density_g_per_cm3": 6.179, "youngs_modulus_gpa": 101.878, "mean_coordination": 4.953, "mean_bond_length_angstrom": 2.063, "formation_energy_ev_per_atom": -1.647, "bulk_modulus_gpa": 100.875, "shear_modulus_gpa": 38.252, "failures": [], "structure_from_the_learned_potential": {"cubic_cell_side_angstrom": 10.912, "positions_angstrom": {"In": [[7.845, 2.513, 2.157], [5.889, 4.247, 10.835], [6.491, 6.702, 5.307], [0.405, 7.831, 3.736], [2.463, 9.108, 9.018], [0.802, 1.474, 8.852], [9.143, 4.695, 3.875], [0.125, 8.508, 0.313], [0.537, 5.556, 9.511], [8.958, 2.154, 5.879], [6.122, 1.044, 7.533], [2.337, 10.478, 1.64]], "O": [[9.162, 7.629, 1.094], [4.121, 4.601, 6.512], [7.14, 5.331, 6.756], [3.357, 0.973, 3.031], [7.538, 4.876, 9.7], [4.821, 6.173, 4.168], [2.174, 3.791, 2.328], [4.142, 5.228, 0.955], [2.291, 1.844, 10.339], [9.946, 1.727, 9.973], [9.065, 0.84, 1.537], [4.939, 2.468, 8.527], [1.103, 6.601, 0.711], [6.617, 4.182, 1.862], [7.14, 10.816, 9.014], [0.898, 8.988, 5.414], [8.905, 6.845, 8.127], [5.203, 5.455, 8.839], [3.747, 8.936, 2.149], [6.252, 7.994, 7.1], [9.598, 9.504, 9.835], [9.533, 9.582, 6.873], [3.878, 8.135, 10.375], [9.719, 3.562, 2.227], [2.137, 3.606, 4.973], [4.327, 10.563, 8.518], [7.834, 6.253, 3.765], [4.474, 10.869, 0.474], [9.952, 4.081, 5.766], [4.002, 9.308, 5.204], [4.486, 2.664, 0.372], [1.354, 10.552, 7.873], [10.059, 4.245, 8.573], [6.114, 7.338, 1.796], [4.717, 1.554, 5.81], [7.602, 2.669, 7.599], [0.713, 7.689, 9.217], [0.672, 9.311, 2.267], [1.389, 5.66, 7.394], [2.637, 5.113, 9.755], [2.326, 6.992, 4.393], [1.582, 10.029, 10.678], [10.764, 5.907, 3.422], [1.822, 2.784, 7.661], [0.794, 1.166, 2.198], [6.529, 7.955, 9.859], [7.756, 2.968, 4.409], [6.41, 1.137, 2.797], [7.337, 2.349, 10.752], [6.857, 8.617, 4.373], [9.816, 0.509, 4.73], [1.705, 0.928, 5.162], [10.123, 1.219, 7.339], [7.037, 0.157, 5.859], [0.628, 3.932, 0.148], [7.068, 9.653, 1.055], [3.343, 7.724, 7.645], [9.362, 8.949, 3.616]], "Sn": [[5.222, 8.858, 0.77], [2.674, 3.715, 0.381], [3.326, 5.743, 7.974], [6.954, 6.522, 8.504], [7.872, 7.991, 2.625], [0.267, 10.722, 6.143], [4.105, 1.188, 9.835], [8.597, 3.132, 9.372], [1.809, 2.232, 3.551]], "Zn": [[10.132, 10.742, 2.818], [9.022, 10.78, 8.434], [3.112, 5.245, 4.689], [3.503, 0.186, 4.917], [3.938, 7.917, 3.703], [5.507, 5.573, 2.466], [7.806, 0.357, 0.119], [8.494, 9.765, 5.192], [0.396, 5.052, 1.812], [5.802, 9.513, 5.734], [10.144, 8.313, 8.178], [2.994, 6.692, 0.352], [9.201, 5.258, 7.099], [3.315, 2.687, 6.526], [8.17, 8.528, 10.625], [2.497, 8.149, 6.005], [10.538, 2.191, 0.943], [4.867, 1.381, 1.856], [5.827, 4.005, 7.453], [6.234, 1.625, 4.584], [0.849, 4.01, 6.537], [5.788, 9.255, 8.609]]}}, "structure_relaxed_by_dft": {"cubic_cell_side_angstrom": 10.895, "positions_angstrom": {"In": [[7.834, 2.502, 2.155], [5.881, 4.247, 10.818], [6.485, 6.699, 5.303], [0.406, 7.82, 3.722], [2.461, 9.094, 8.999], [0.793, 1.471, 8.845], [9.121, 4.684, 3.869], [0.123, 8.496, 0.315], [0.534, 5.546, 9.484], [8.92, 2.136, 5.865], [6.102, 1.034, 7.53], [2.333, 10.471, 1.636]], "O": [[9.145, 7.597, 1.086], [4.128, 4.591, 6.502], [7.143, 5.324, 6.746], [3.35, 0.993, 3.027], [7.554, 4.883, 9.711], [4.814, 6.162, 4.177], [2.165, 3.787, 2.324], [4.139, 5.22, 0.966], [2.274, 1.841, 10.338], [9.913, 1.707, 9.951], [9.044, 0.837, 1.535], [4.922, 2.468, 8.514], [1.103, 6.602, 0.732], [6.634, 4.185, 1.853], [7.126, 10.797, 9.007], [0.892, 8.971, 5.409], [8.917, 6.826, 8.118], [5.211, 5.435, 8.836], [3.752, 8.948, 2.152], [6.255, 7.978, 7.09], [9.59, 9.498, 9.827], [9.508, 9.569, 6.858], [3.875, 8.125, 10.352], [9.714, 3.55, 2.226], [2.141, 3.591, 4.974], [4.322, 10.554, 8.49], [7.817, 6.246, 3.761], [4.482, 10.855, 0.463], [9.94, 4.049, 5.744], [3.992, 9.291, 5.199], [4.482, 2.664, 0.365], [1.357, 10.535, 7.86], [10.053, 4.225, 8.549], [6.095, 7.321, 1.798], [4.708, 1.543, 5.813], [7.583, 2.661, 7.59], [0.718, 7.674, 9.209], [0.675, 9.302, 2.259], [1.396, 5.649, 7.375], [2.635, 5.109, 9.742], [2.316, 6.983, 4.375], [1.585, 10.018, 10.657], [10.732, 5.899, 3.431], [1.826, 2.777, 7.669], [0.794, 1.166, 2.182], [6.518, 7.937, 9.843], [7.723, 2.978, 4.398], [6.402, 1.125, 2.796], [7.31, 2.353, 10.73], [6.845, 8.618, 4.359], [9.797, 0.52, 4.712], [1.689, 0.921, 5.146], [10.106, 1.222, 7.325], [7.041, 0.172, 5.858], [0.617, 3.931, 0.133], [7.064, 9.635, 1.066], [3.355, 7.71, 7.637], [9.352, 8.925, 3.611]], "Sn": [[5.216, 8.846, 0.768], [2.667, 3.722, 0.385], [3.336, 5.73, 7.965], [6.961, 6.503, 8.494], [7.858, 7.979, 2.613], [0.262, 10.706, 6.129], [4.088, 1.189, 9.822], [8.583, 3.131, 9.357], [1.79, 2.231, 3.544]], "Zn": [[10.107, 10.721, 2.806], [9.006, 10.768, 8.423], [3.096, 5.239, 4.682], [3.486, 0.182, 4.905], [3.935, 7.902, 3.69], [5.508, 5.551, 2.485], [7.785, 0.36, 0.11], [8.473, 9.742, 5.178], [0.38, 5.048, 1.81], [5.79, 9.515, 5.713], [10.137, 8.308, 8.16], [2.995, 6.688, 0.37], [9.198, 5.241, 7.073], [3.31, 2.681, 6.521], [8.156, 8.523, 10.601], [2.49, 8.121, 5.999], [10.523, 2.185, 0.931], [4.861, 1.389, 1.852], [5.83, 3.987, 7.429], [6.201, 1.636, 4.576], [0.841, 3.991, 6.531], [5.767, 9.23, 8.591]]}}, "run_times": ["melt and quench on the learned potential PET-MAD-S 1.6 (with VASP's single points, to correct its pressure), 6 runs (99 to 101 atoms): 2,284 to 5,832 s each on 16 vCPUs (AMD EPYC, Intel Xeon).", "r²SCAN+rVV10 relaxation in VASP, 6 runs (99 to 101 atoms): 669 to 1,985 s each on 16 vCPUs (AMD EPYC, Intel Xeon).", "r²SCAN response to a field in VASP, 4 runs (99 to 101 atoms): 2,020 to 4,121 s each on 16 vCPUs (AMD EPYC, Intel Xeon).", "r²SCAN+rVV10 force constants in VASP, 4 runs (99 to 101 atoms): 2,317 to 2,903 s each on 16 vCPUs (AMD EPYC).", "r²SCAN+rVV10 elastic constants in VASP, 6 runs (99 to 101 atoms): 2,827 to 4,650 s each on 16 vCPUs (AMD EPYC, Intel Xeon).", "HSE06 levels in VASP, 4 runs (99 to 101 atoms): 327 to 459 s each on 16 vCPUs (AMD EPYC, Intel Xeon).", "r²SCAN optical spectrum in VASP, 4 runs (99 to 101 atoms): 1,664 to 3,183 s each on 16 vCPUs (AMD EPYC, Intel Xeon)."]}